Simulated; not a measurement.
{"formula": "Cu2InAlSe4", "space_group": "I-42m", "property": "spin–orbit splittings at the band edges", "method": {"name": "r²SCAN with spin–orbit coupling", "program": "dft", "known_error": "In our tests on 11 semiconductors with no atom heavier than tellurium, r²SCAN's split-off energies were typically 5% under the measured ones (in Carrier and Wei, arXiv:cond-mat/0403409), while its gaps are usually too narrow, and its spin splittings have had only one test against measurement (Sakano et al., arXiv:1205.3005)."}, "notes": ["The bands, and so the gap, were made self-consistent with spin–orbit coupling, with no atom moved.", "The remaining notes are on the crystal's structure and ground state.", "r²SCAN puts Cu's and Ag's filled d levels too high, so such a compound's gap is typically 0.6 to 1.1 eV too narrow, and can close."], "caution": "Some of these results are doubtful; see the notes after them.", "structure": {"cell": {"a": 5.694, "c": 11.354}, "sites": [["Cu", "4d", 0, 0.5, 0.25], ["In", "2a", 0, 0, 0], ["Al", "2b", 0, 0, 0.5], ["Se", "8i", 0.2341, 0.2341, 0.3673]], "relaxed_in": "r²SCAN", "starting_structure": "a calculated one from the Alexandria database"}, "values": {"r²SCAN_gap_without_the_coupling_eV": 0.43, "r²SCAN_gap_with_the_coupling_eV": 0.4, "valence_top_at": "Γ", "conduction_bottom_at": "Γ", "valence_split_off_energy_eV": 0.1, "valence_spin_splitting_meV": 0, "valence_spin_splitting_coefficient_α_eV_Å": 0.14, "conduction_spin_splitting_meV": 0, "conduction_spin_splitting_coefficient_α_eV_Å": 0.24}, "ground_state": {"method": "r²SCAN", "program": "dft", "energy_above_hull_meV_per_atom": 5, "magnetic_order": "none"}, "notes_on_the_results": {"notes": ["r²SCAN's gap with the coupling, 0.40 eV, is well under HSE06's with spin–orbit coupling, 1.15, which can make the spin splittings many times too large.", "Without the coupling, the valence edge at Γ has three levels within 153 meV. With it, the second pair of levels there lies 41 meV lower than the first, and the third 204 meV lower. That fits one threefold level which the crystal field has split, with a split-off energy of 101 meV, though the levels' orbitals weren't examined.", "Without the coupling, the conduction edge isn't a threefold level that lies clear of the other bands, so it gets no split-off energy.", "Spins at the valence edge: the band's two branches lie within 1 meV of each other. Near Γ they part by 2αk, with a linear coefficient α of 0.14 eV Å across [0 0 1] and next to nothing along it. The two branches carry next to no spin.", "Spins at the conduction edge: the band's two branches lie within 1 meV of each other. Near Γ they part by 2αk, with a linear coefficient α of 0.24 eV Å across [0 0 1] and next to nothing along it. The spins turn the opposite way to k as k goes round the point, in Dresselhaus's pattern. Their component along any one axis makes up at most 50% of their squared length, with each direction of k weighted by its splitting squared. By the same measure, Rashba's pattern makes up 0%."]}, "run_times": {"this_property": ["r²SCAN+SOC single point with band energies (8 atoms, 75 k-points, with a search for the band edges over many further k-points): 29 s on 16 vCPUs (AMD EPYC)."]}}